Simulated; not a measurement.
{"formula": "La4AcN5", "space_group": "Immm", "property": "orbital make-up of the electronic states", "method": {"name": "r²SCAN, with Löwdin's projections of the states", "program": "our DFT code", "known_error": "In our tests on 61 crystals, our DFT code and VASP agreed within 0.05 eV on a centre and 1 point on a share nine times in ten, but another choice of orbitals often changes a share by 10 to 60% of itself, and typically moves a centre by 0.1 eV, or by 0.3 for an early metal's d and 0.7 for a metal's p."}, "notes": ["Our DFT code projects the states on free atoms' orbitals, made orthogonal by Löwdin's method, and our own script averages over energy, so counts and shares are approximate.", "A shell's centre is the mean energy of the middle 80% of its filled states, over all its element's atoms, and its marks are the means around their 10% and 90% points. Its count includes its share of the bonds, so a formally empty shell has one too.", "What a shell has below the lowest energy that is counted, as in the 2s bands of N, O and F, is left out, so its count can be short.", "Energies are from the valence-band top, and states are counted down to −12 eV. A shell may have gaps between its marks, so its centre is a mean and needn't be a level. Weight in a distant band can pull a mark far out, and the centre too.", "The shares of the highest filled and the lowest empty state are means over any states that are degenerate with them. Those within 0.3 eV can differ, since a flatter band nearby can outweigh that state.", "The rest of the states lies in shells that aren't named, such as most elements' outer s, or in no orbital, as between the atoms. Most metals' empty p shells aren't projected on, so their neighbours' counts and shares take in part of that weight.", "The d shells of La and Ac are wide enough to take in part of the neighbours' states, so their weight in the filled states can be too high.", "The f shell of La is empty in the free atom, so its count is mixed in from other states, and its weight in the filled states depends much on the projection.", "The f shell of Ac is empty in the free atom, so its count is mixed in from other states, and its weight in the filled states depends much on the projection.", "The values leave out spin–orbit coupling."], "caution": "The crystal's structure or ground state is in some doubt; see the notes after the results.", "values": {"filled_shells": {"La 5d": {"electrons_per_atom": 1.5, "centre_eV": -1.78, "lower_mark_eV": -5.7, "upper_mark_eV": -0.8}, "La 4f": {"electrons_per_atom": 0.2, "centre_eV": -1.34, "lower_mark_eV": -4.8, "upper_mark_eV": -0.7}, "Ac 6d": {"electrons_per_atom": 1.4, "centre_eV": -1.83, "lower_mark_eV": -7.0, "upper_mark_eV": -0.8}, "Ac 5f": {"electrons_per_atom": 0.4, "centre_eV": -2.45, "lower_mark_eV": -11.1, "upper_mark_eV": -0.7}, "N 2p": {"electrons_per_atom": 4.0, "centre_eV": -1.47, "lower_mark_eV": -2.4, "upper_mark_eV": -0.6}}, "shares_within_0.3_eV_of_the_valence_band_top_percent": {"N 2p": 78, "La 5d": 7, "Ac 6d": 2, "Ac 5f": 1, "La 4f": 1, "the rest": 11}, "shares_within_0.3_eV_of_the_conduction_band_bottom_percent": {"La 5d": 66, "Ac 6d": 21, "N 2p": 9, "La 4f": 2, "Ac 5f": 1, "the rest": 1}, "shares_of_the_highest_filled_state_percent": {"N 2p": 86, "La 5d": 2, "the rest": 12}, "shares_of_the_lowest_empty_state_percent": {"La 5d": 74, "Ac 6d": 25, "N 2p": 1}}, "structure": {"cell": {"a": 3.781, "b": 5.353, "c": 18.934}, "sites": [["La", "4i", 0, 0, 0.2005], ["La", "4i", 0, 0, 0.3977], ["Ac", "2a", 0, 0, 0], ["N", "2d", 0.5, 0, 0.5], ["N", "4j", 0.5, 0, 0.1057], ["N", "4j", 0.5, 0, 0.3025]], "relaxed_in": "r²SCAN", "starting_structure": "a calculated one from the Alexandria database"}, "ground_state": {"method": "r²SCAN", "program": "our DFT code", "energy_above_hull_meV_per_atom": 18, "magnetic_order": "none"}, "notes_on_the_results": {"notes": ["The remaining notes are on the crystal's structure and ground state.", "In r²SCAN, a gap as narrow as this crystal's is often half the real one, or less.", "Spin–orbit coupling takes the ground state's density of states at the Fermi level from 0.00 to 0.03 per eV per atom."]}, "run_times": {"this_property": ["Our DFT code, r²SCAN single point with density of states (10 atoms, 10×10×10 k-mesh, 15×15×15 k-mesh for the density of states): 1.8 min on 16 vCPUs (Intel Xeon)."]}}